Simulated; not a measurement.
{"formula": "CaGeIrO6", "space_group": "P-31c", "property": "relaxed structure and formation energy", "method": {"name": "r²SCAN", "program": "dft", "known_error": "On oxides and halides in our tests, it missed measured formation enthalpies by 0.07 eV per atom and volumes by 1% on average. Its competing phases and elements may have used one too. Put on one zero, their energies agreed within 0.13 meV per atom in nine of ten, but about one magnetic run in fifty ended in another state."}, "notes": ["A learned potential took the relaxation's first steps, and DFT finished it. No distortion of lower symmetry was looked for, except any that an order of spins or orbitals brings, so the crystal may be unstable against one.", "The values with spin–orbit coupling rest on a further run, with no atom moved and the spins started along c. All the others leave it out.", "The hull is built from a list of measured and predicted phases of these elements, in the same method. Most of those were relaxed by a learned potential and then loosely by DFT, which in a few left the potential's cell as it was.", "In our tests the cohesive energies of 22 transition metals missed by 0.4 eV per atom on average, and a compound carries its elements' errors in proportion.", "Our list of phases has no other structure of this formula, so none was compared.", "Its gap is called direct or indirect in the zone of the magnetic cell, which is twice as large as the crystal's primitive cell and folds its bands.", "The magnetic orders were compared without spin–orbit coupling, which is strong on Ir, and can change which is lowest.", "r²SCAN can choose the wrong magnetic order, or give one to a crystal that really has none."], "caution": "Some of these results are doubtful; see the notes after them.", "values": {"formation_energy_eV_per_atom": -1.717, "energy_above_hull_meV_per_atom": 12, "cohesive_energy_eV_per_atom": 5.06, "band_gap_eV": 0.53, "gap_is_direct": false, "least_direct_gap_eV": 0.68, "density_g_per_cm3": 6.0, "volume_Å3_per_atom": 12.33, "magnetic_order": "antiferromagnetic", "net_moment_μB_per_formula_unit": 0.0, "formation_energy_with_spin_orbit_eV_per_atom": -1.726, "band_gap_with_spin_orbit_eV": 0.52, "dimensions_of_bonding": 3, "is_polar": false, "nearest_neighbours_Å": {"Ge–O": 1.9, "Ir–O": 1.93, "Ca–O": 2.37}, "neighbours": {"Ca": "6 O at 2.37 Å [CaO₆ octahedron, angles 86 to 94°]", "Ge": "6 O at 1.90 Å [GeO₆ octahedron, angles 81 to 94°]", "Ir": "6 O at 1.93 Å [IrO₆ octahedron, angles 80 to 94°]", "O": "1 Ge at 1.90 Å, 1 Ir at 1.93 Å (Ge–O–Ir 99°) and 1 Ca at 2.37 Å"}, "shortest_distances_of_other_pairs_Å": {"Ge–Ir": 2.92, "Ca–Ge": 3.85, "Ca–Ir": 3.85}, "lowest_mixture_of_other_formulas": [{"formula": "CaGeO3", "space_group": "I4_1/a", "share_of_atoms": 0.556, "formation_energy_eV_per_atom": -2.536, "structure_is_from": "the Materials Project"}, {"formula": "IrO2", "space_group": "P4_2/mnm", "share_of_atoms": 0.333, "formation_energy_eV_per_atom": -0.949, "structure_is_from": "the Materials Project"}, {"formula": "O2", "space_group": "C2/m", "share_of_atoms": 0.111, "formation_energy_eV_per_atom": -0.028, "structure_is_from": "the Materials Project"}], "energy_above_that_mixture_meV_per_atom": 12}, "structure": {"cell": {"a": 5.053, "c": 10.042}, "sites": [["Ca", "2b", 0, 0, 0], ["Ge", "2c", "1/3", "2/3", 0.25], ["Ir", "2d", "2/3", "1/3", 0.25], ["O", "12i", 0.0046, 0.3711, 0.1462]], "relaxed_in": "r²SCAN", "before_relaxation": {"source": "a calculated one from the Alexandria database", "space_group": "P-31c", "cell": {"a": 5.126, "c": 10.144}, "sites": [["Ca", "2b", 0, 0, 0], ["Ge", "2c", "1/3", "2/3", 0.25], ["Ir", "2d", "2/3", "1/3", 0.25], ["O", "12i", 0.0042, 0.3713, 0.1454]]}}, "notes_on_the_results": {"notes": ["Through its 6 O, Ca shares corners with 6 Ge and 6 Ir. Through its 6 O, Ge shares edges with 3 Ir, and corners with 6 Ca. Through its 6 O, Ir shares edges with 3 Ge, and corners with 6 Ca.", "The formation energy is relative to fcc Ca, diamond Ge, fcc Ir and O₂ molecules.", "The magnetic order is undecided, since the states that were compared may fill their orbitals differently.", "Without a U, the gap in r²SCAN of a compound with moments on an open d shell can be several times too narrow."]}, "run_times": {"relaxation_and_ground_state": ["The learned potential PET-MAD, first guess at the structure, which DFT may not use (18 atoms): 13 s on 4 vCPUs (AMD EPYC).", "r²SCAN single point, 4 runs (18 atoms): from 12 s (48 k-points, spin-polarised) to 29 s (150 k-points, spin-polarised, light settings) on 4 vCPUs (AMD EPYC), summing to 74 s.", "r²SCAN single point, 8 runs (spin-polarised): from 9 s (18 atoms, 192 k-points, light settings) to 31 s (36 atoms, 96 k-points, light settings) on 16 vCPUs (AMD EPYC), summing to 2.9 min.", "r²SCAN relaxation, 2 runs (spin-polarised, 5 steps): 22 s (18 atoms, 256 k-points) and 25 s (36 atoms, 54 k-points) on 16 vCPUs (AMD EPYC).", "r²SCAN single point with band energies, 5 runs (36 atoms, spin-polarised): from 26 s (90 k-points, bands at 20 k-points) to 96 s (90 k-points, bands at 122 k-points) on 16 vCPUs (AMD EPYC), summing to 3.8 min.", "r²SCAN+SOC single point with band energies (36 atoms, 36 k-points, bands at 14 k-points): 5.0 min on 16 vCPUs (AMD EPYC).", "Together these used 3.4 vCPU-hours."]}}